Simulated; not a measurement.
{"formula": "Ag7Au2In2", "space_group": "C2/m", "property": "electric field gradients and quadrupole couplings", "method": {"name": "r²SCAN", "program": "dft", "known_error": "These runs use's own PAW data, which differ from the ground state's."}, "notes": ["The gradients are for atoms at rest. Vzz is the tensor's principal value of largest size. A coupling is the size of eQVzz/h, for the isotope's tabulated quadrupole moment Q (Stone, IAEA, INDC(NDS)-0833, 2021). A site's number counts its element's sites in the structure's order.", "Spin–orbit coupling is left out, which can move the gradients at and beside Au and In. In our tests it moved some heavy elements' by next to nothing, and Bi's in Bi₂Se₃ by over half."], "caution": "Some of these results are doubtful; see the notes after them.", "values": {"sites": {"Ag1": {"Vzz_1e21_V_per_m2": 9.73, "asymmetry": 0.22}, "Ag2": {"Vzz_1e21_V_per_m2": -2.8, "asymmetry": 0.57}, "Ag3": {"Vzz_1e21_V_per_m2": -3.46, "asymmetry": 0.77}, "Au": {"Vzz_1e21_V_per_m2": 13.4, "asymmetry": 0.04, "Vzz_axis": "towards a neighbouring Ag", "isotope": "197Au", "quadrupole_coupling_size_MHz": 177, "highest_NQR_line_MHz": 88.6}, "In": {"Vzz_1e21_V_per_m2": 11.4, "asymmetry": 0.45, "isotope": "115In", "quadrupole_coupling_size_MHz": 212, "highest_NQR_line_MHz": 34.8}}}, "structure": {"cell": {"a": 9.564, "b": 9.639, "c": 5.048, "beta": 116.23}, "sites": [["Ag", "2a", 0, 0, 0], ["Ag", "4i", 0.4135, 0, 0.188], ["Ag", "8j", 0.1681, 0.2446, 0.1645], ["Au", "4i", 0.246, 0, 0.556], ["In", "4h", 0, 0.1989, 0.5]], "relaxed_in": "r²SCAN", "starting_structure": "a calculated one from the Alexandria database"}, "ground_state": {"method": "r²SCAN", "program": "dft", "energy_above_hull_meV_per_atom": 97, "magnetic_order": "none"}, "notes_on_the_results": {"notes": ["By Löwdin's projections in the DFT code, Au's d orbitals hold 9.77 electrons, and dxy + dx²−y² − (dxz + dyz)/2 − dz² is −0.01, with z along the axis of Vzz. These counts move charge from anions to cations, so they compare only between sites with like neighbours, and to about 0.03 electron. A positive imbalance makes Vzz more positive, but uneven p orbitals, which aren't counted, often outweigh it.", "The gradient at Au is less sure than the known error says. Those of linear gold(I) were 11 to 38% too small, and those of square-planar gold(III) up to 1.9 mm/s off, most of all where the measured one is near zero.", "At Ag1, Ag2, Ag3 and In, a coarser mesh of k-points may change the gradient by up to a quarter, or by 0.04 × 10²¹ V/m² where it is small."]}, "run_times": {"this_property": ["r²SCAN single point with electric field gradients (11 atoms, 968 k-points): 38 s on 16 vCPUs (Intel Xeon).", "r²SCAN single point with electric field gradients on a coarser k-mesh as a check (11 atoms, 486 k-points): 63 s on 4 vCPUs (Intel Xeon).", "r²SCAN single point (11 atoms, 486 k-points): 38 s on 16 vCPUs (Intel Xeon).", "Together these used 24 vCPU-minutes."]}}